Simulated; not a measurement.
{"series": "addition to dangling bonds, as the face changes (reaction: C₂H₄(g) → C₂H₄*; crystal: diamond; cover of the other sites: H; other atom's group: H; at a bare C atom)", "what_changes": "the face", "about": "These values are gathered from the members' own records, and the series may have further members that aren't given here. A pair of members is compared in the methods that have both. The methods disagree on it if two put it in opposite orders, each by more than any stated margin, and it's otherwise too close to tell if one is within that margin. Signs are counted likewise. A percentage is null where the mean size is within the margin. Agreement between methods doesn't show that they're right.", "quantities": [{"quantity": "the barrier from the lowest earlier minimum on the surface to the saddle, in eV", "methods_and_checks": ["Plane-wave PAW DFT on slabs in the DFT code, with no zero-point terms. A learned potential proposed the structures, r²SCAN+rVV10 converged them, and any other method is a single point on those. This sort of step missed our check against measurements. Against the measured activation energy of acetylene's sticking on Si(001), with zero-point terms added and the lowest of our mechanisms, r²SCAN+rVV10 was 0.50 eV too low (311% of its size). On the same structures the error was 0.48 eV (302%) in HSE06-D3(BJ), 0.41 eV (255%) in rev-vdW-DF2, 0.01 eV (6%) in RPBE. An apparent activation energy of sticking is only a rough measure of the saddle's energy from the gas. RPBE has no dispersion term, so can put a state that dispersion binds, as it does a large adsorbed molecule, far too high. The methods' agreement is therefore also counted without it. A value “on a cluster” is a hybrid's on the slab, corrected to the named method on a cluster that is cut from it, and so isn't independent of that hybrid's."], "members": [{"member": "(001)-2×1", "r²SCAN+rVV10": 0.1, "CCSD(T) on a cluster": 0.19, "HSE06-D3(BJ)": 0.14, "rev-vdW-DF2": 0.08, "RPBE": 0.35, "ωB97M-V": 0.19}, {"member": "(110)", "r²SCAN+rVV10": 0.55, "CCSD(T) on a cluster": 0.65, "HSE06-D3(BJ)": 0.6, "rev-vdW-DF2": 0.53, "RPBE": 0.93, "ωB97M-V": 0.7}, {"member": "(111)", "note": "Its own record lists a doubt.", "r²SCAN+rVV10": 0.24, "CCSD(T) on a cluster": 0.37, "HSE06-D3(BJ)": 0.31, "rev-vdW-DF2": 0.22, "RPBE": 0.61, "ωB97M-V": 0.39}], "agreement": {"margin": 0.03, "all methods but CCSD(T) on a cluster and RPBE": {"on_each_member's_sign": {"agree": 3, "disagree": 0}, "on_each_pair's_order": {"agree": 3, "disagree": 0}}, "all methods": {"on_each_member's_sign": {"agree": 3, "disagree": 0}, "on_each_pair's_order": {"agree": 3, "disagree": 0}}, "HSE06-D3(BJ) against r²SCAN+rVV10": {"on_each_member's_sign": {"agree": 3, "disagree": 0}, "on_each_pair's_order": {"agree": 3, "disagree": 0}, "mean_difference": 0.0533, "mean_absolute_difference_as_percent_of_the_mean_size": 18.0, "mean_absolute_difference_in_changes_between_members_as_percent_of_their_mean_size": 6.7}, "rev-vdW-DF2 against r²SCAN+rVV10": {"on_each_member's_sign": {"agree": 3, "disagree": 0}, "on_each_pair's_order": {"agree": 3, "disagree": 0}, "mean_difference": -0.02, "mean_absolute_difference_as_percent_of_the_mean_size": 6.7, "mean_absolute_difference_in_changes_between_members_as_percent_of_their_mean_size": 0.0}, "ωB97M-V against r²SCAN+rVV10": {"on_each_member's_sign": {"agree": 3, "disagree": 0}, "on_each_pair's_order": {"agree": 3, "disagree": 0}, "mean_difference": 0.13, "mean_absolute_difference_as_percent_of_the_mean_size": 43.8, "mean_absolute_difference_in_changes_between_members_as_percent_of_their_mean_size": 13.3}, "CCSD(T) on a cluster against r²SCAN+rVV10": {"on_each_member's_sign": {"agree": 3, "disagree": 0}, "on_each_pair's_order": {"agree": 3, "disagree": 0}, "mean_difference": 0.107, "mean_absolute_difference_as_percent_of_the_mean_size": 36.0, "mean_absolute_difference_in_changes_between_members_as_percent_of_their_mean_size": 8.9}, "RPBE against r²SCAN+rVV10": {"on_each_member's_sign": {"agree": 3, "disagree": 0}, "on_each_pair's_order": {"agree": 3, "disagree": 0}, "mean_difference": 0.333, "mean_absolute_difference_as_percent_of_the_mean_size": 112.4, "mean_absolute_difference_in_changes_between_members_as_percent_of_their_mean_size": 28.9}}}, {"quantity": "the largest rise on the whole way from the reactants to the products, any desorption included, in eV", "methods_and_checks": ["Plane-wave PAW DFT on slabs in the DFT code, with no zero-point terms. A learned potential proposed the structures, r²SCAN+rVV10 converged them, and any other method is a single point on those. This sort of step missed our check against measurements. Against the measured activation energy of acetylene's sticking on Si(001), with zero-point terms added and the lowest of our mechanisms, r²SCAN+rVV10 was 0.50 eV too low (311% of its size). On the same structures the error was 0.48 eV (302%) in HSE06-D3(BJ), 0.41 eV (255%) in rev-vdW-DF2, 0.01 eV (6%) in RPBE. An apparent activation energy of sticking is only a rough measure of the saddle's energy from the gas. RPBE has no dispersion term, so can put a state that dispersion binds, as it does a large adsorbed molecule, far too high. The methods' agreement is therefore also counted without it. A value “on a cluster” is a hybrid's on the slab, corrected to the named method on a cluster that is cut from it, and so isn't independent of that hybrid's."], "members": [{"member": "(001)-2×1", "r²SCAN+rVV10": 0.1, "CCSD(T) on a cluster": 0.19, "HSE06-D3(BJ)": 0.14, "rev-vdW-DF2": 0.08, "RPBE": 0.5, "ωB97M-V": 0.19}, {"member": "(110)", "r²SCAN+rVV10": 0.55, "CCSD(T) on a cluster": 0.65, "HSE06-D3(BJ)": 0.6, "rev-vdW-DF2": 0.53, "RPBE": 1.06, "ωB97M-V": 0.7}, {"member": "(111)", "note": "Its own record lists a doubt.", "r²SCAN+rVV10": 0.24, "CCSD(T) on a cluster": 0.37, "HSE06-D3(BJ)": 0.31, "rev-vdW-DF2": 0.22, "RPBE": 0.75, "ωB97M-V": 0.39}], "agreement": {"margin": 0.03, "all methods but CCSD(T) on a cluster and RPBE": {"on_each_member's_sign": {"agree": 3, "disagree": 0}, "on_each_pair's_order": {"agree": 3, "disagree": 0}}, "all methods": {"on_each_member's_sign": {"agree": 3, "disagree": 0}, "on_each_pair's_order": {"agree": 3, "disagree": 0}}, "HSE06-D3(BJ) against r²SCAN+rVV10": {"on_each_member's_sign": {"agree": 3, "disagree": 0}, "on_each_pair's_order": {"agree": 3, "disagree": 0}, "mean_difference": 0.0533, "mean_absolute_difference_as_percent_of_the_mean_size": 18.0, "mean_absolute_difference_in_changes_between_members_as_percent_of_their_mean_size": 6.7}, "rev-vdW-DF2 against r²SCAN+rVV10": {"on_each_member's_sign": {"agree": 3, "disagree": 0}, "on_each_pair's_order": {"agree": 3, "disagree": 0}, "mean_difference": -0.02, "mean_absolute_difference_as_percent_of_the_mean_size": 6.7, "mean_absolute_difference_in_changes_between_members_as_percent_of_their_mean_size": 0.0}, "ωB97M-V against r²SCAN+rVV10": {"on_each_member's_sign": {"agree": 3, "disagree": 0}, "on_each_pair's_order": {"agree": 3, "disagree": 0}, "mean_difference": 0.13, "mean_absolute_difference_as_percent_of_the_mean_size": 43.8, "mean_absolute_difference_in_changes_between_members_as_percent_of_their_mean_size": 13.3}, "CCSD(T) on a cluster against r²SCAN+rVV10": {"on_each_member's_sign": {"agree": 3, "disagree": 0}, "on_each_pair's_order": {"agree": 3, "disagree": 0}, "mean_difference": 0.107, "mean_absolute_difference_as_percent_of_the_mean_size": 36.0, "mean_absolute_difference_in_changes_between_members_as_percent_of_their_mean_size": 8.9}, "RPBE against r²SCAN+rVV10": {"on_each_member's_sign": {"agree": 3, "disagree": 0}, "on_each_pair's_order": {"agree": 3, "disagree": 0}, "mean_difference": 0.473, "mean_absolute_difference_as_percent_of_the_mean_size": 159.6, "mean_absolute_difference_in_changes_between_members_as_percent_of_their_mean_size": 24.4}}}, {"quantity": "the saddle's energy from the gas, in eV", "methods_and_checks": ["Plane-wave PAW DFT on slabs in the DFT code, with no zero-point terms. A learned potential proposed the structures, r²SCAN+rVV10 converged them, and any other method is a single point on those. This sort of step missed our check against measurements. Against the measured activation energy of acetylene's sticking on Si(001), with zero-point terms added and the lowest of our mechanisms, r²SCAN+rVV10 was 0.50 eV too low (311% of its size). On the same structures the error was 0.48 eV (302%) in HSE06-D3(BJ), 0.41 eV (255%) in rev-vdW-DF2, 0.01 eV (6%) in RPBE. An apparent activation energy of sticking is only a rough measure of the saddle's energy from the gas. RPBE has no dispersion term, so can put a state that dispersion binds, as it does a large adsorbed molecule, far too high. The methods' agreement is therefore also counted without it. A value “on a cluster” is a hybrid's on the slab, corrected to the named method on a cluster that is cut from it, and so isn't independent of that hybrid's."], "members": [{"member": "(001)-2×1", "r²SCAN+rVV10": -0.09, "CCSD(T) on a cluster": -0.02, "HSE06-D3(BJ)": -0.05, "rev-vdW-DF2": -0.09, "RPBE": 0.5, "ωB97M-V": -0.02}, {"member": "(110)", "r²SCAN+rVV10": 0.33, "CCSD(T) on a cluster": 0.4, "HSE06-D3(BJ)": 0.37, "rev-vdW-DF2": 0.32, "RPBE": 1.06, "ωB97M-V": 0.45}, {"member": "(111)", "note": "Its own record lists a doubt.", "r²SCAN+rVV10": 0.05, "CCSD(T) on a cluster": 0.15, "HSE06-D3(BJ)": 0.1, "rev-vdW-DF2": 0.05, "RPBE": 0.75, "ωB97M-V": 0.16}], "agreement": {"margin": 0.03, "all methods but CCSD(T) on a cluster and RPBE": {"on_each_member's_sign": {"agree": 2, "disagree": 0, "too_close_to_tell": 1}, "on_each_pair's_order": {"agree": 3, "disagree": 0}}, "all methods": {"on_each_member's_sign": {"agree": 2, "disagree": 1}, "on_each_pair's_order": {"agree": 3, "disagree": 0}}, "HSE06-D3(BJ) against r²SCAN+rVV10": {"on_each_member's_sign": {"agree": 3, "disagree": 0}, "on_each_pair's_order": {"agree": 3, "disagree": 0}, "mean_difference": 0.0433, "mean_absolute_difference_as_percent_of_the_mean_size": 27.7, "mean_absolute_difference_in_changes_between_members_as_percent_of_their_mean_size": 2.4}, "rev-vdW-DF2 against r²SCAN+rVV10": {"on_each_member's_sign": {"agree": 3, "disagree": 0}, "on_each_pair's_order": {"agree": 3, "disagree": 0}, "mean_difference": -0.00333, "mean_absolute_difference_as_percent_of_the_mean_size": 2.1, "mean_absolute_difference_in_changes_between_members_as_percent_of_their_mean_size": 2.4}, "ωB97M-V against r²SCAN+rVV10": {"on_each_member's_sign": {"agree": 2, "disagree": 0, "too_close_to_tell": 1}, "on_each_pair's_order": {"agree": 3, "disagree": 0}, "mean_difference": 0.1, "mean_absolute_difference_as_percent_of_the_mean_size": 63.8, "mean_absolute_difference_in_changes_between_members_as_percent_of_their_mean_size": 11.9}, "CCSD(T) on a cluster against r²SCAN+rVV10": {"on_each_member's_sign": {"agree": 2, "disagree": 0, "too_close_to_tell": 1}, "on_each_pair's_order": {"agree": 3, "disagree": 0}, "mean_difference": 0.08, "mean_absolute_difference_as_percent_of_the_mean_size": 51.1, "mean_absolute_difference_in_changes_between_members_as_percent_of_their_mean_size": 7.1}, "RPBE against r²SCAN+rVV10": {"on_each_member's_sign": {"agree": 2, "disagree": 1}, "on_each_pair's_order": {"agree": 3, "disagree": 0}, "mean_difference": 0.673, "mean_absolute_difference_as_percent_of_the_mean_size": 429.8, "mean_absolute_difference_in_changes_between_members_as_percent_of_their_mean_size": 33.3}}}, {"quantity": "the adsorption energy, in eV", "methods_and_checks": ["Plane-wave PAW DFT on slabs in the DFT code, with no zero-point terms. A learned potential proposed the structures, r²SCAN+rVV10 converged them, and any other method is a single point on those. This sort of step missed our check against measurements. Against the measured activation energy of acetylene's sticking on Si(001), with zero-point terms added and the lowest of our mechanisms, r²SCAN+rVV10 was 0.50 eV too low (311% of its size). On the same structures the error was 0.48 eV (302%) in HSE06-D3(BJ), 0.41 eV (255%) in rev-vdW-DF2, 0.01 eV (6%) in RPBE. An apparent activation energy of sticking is only a rough measure of the saddle's energy from the gas. RPBE has no dispersion term, so can put a state that dispersion binds, as it does a large adsorbed molecule, far too high. The methods' agreement is therefore also counted without it. A value “on a cluster” is a hybrid's on the slab, corrected to the named method on a cluster that is cut from it, and so isn't independent of that hybrid's."], "members": [{"member": "(001)-2×1", "r²SCAN+rVV10": -0.18, "CCSD(T) on a cluster": -0.21, "HSE06-D3(BJ)": -0.19, "rev-vdW-DF2": -0.17, "RPBE": 0.15, "ωB97M-V": -0.21}, {"member": "(110)", "r²SCAN+rVV10": -0.22, "CCSD(T) on a cluster": -0.25, "HSE06-D3(BJ)": -0.23, "rev-vdW-DF2": -0.21, "RPBE": 0.14, "ωB97M-V": -0.25}, {"member": "(111)", "note": "Its own record lists a doubt.", "r²SCAN+rVV10": -0.19, "CCSD(T) on a cluster": -0.23, "HSE06-D3(BJ)": -0.21, "rev-vdW-DF2": -0.17, "RPBE": 0.14, "ωB97M-V": -0.23}], "agreement": {"margin": 0.03, "all methods but CCSD(T) on a cluster and RPBE": {"on_each_member's_sign": {"agree": 3, "disagree": 0}, "on_each_pair's_order": {"agree": 1, "disagree": 0, "too_close_to_tell": 2}}, "all methods": {"on_each_member's_sign": {"agree": 0, "disagree": 3}, "on_each_pair's_order": {"agree": 0, "disagree": 0, "too_close_to_tell": 3}}, "HSE06-D3(BJ) against r²SCAN+rVV10": {"on_each_member's_sign": {"agree": 3, "disagree": 0}, "on_each_pair's_order": {"agree": 1, "disagree": 0, "too_close_to_tell": 2}, "mean_difference": -0.0133, "mean_absolute_difference_as_percent_of_the_mean_size": 6.8, "mean_absolute_difference_in_changes_between_members_as_percent_of_their_mean_size": null}, "rev-vdW-DF2 against r²SCAN+rVV10": {"on_each_member's_sign": {"agree": 3, "disagree": 0}, "on_each_pair's_order": {"agree": 1, "disagree": 0, "too_close_to_tell": 2}, "mean_difference": 0.0133, "mean_absolute_difference_as_percent_of_the_mean_size": 6.8, "mean_absolute_difference_in_changes_between_members_as_percent_of_their_mean_size": null}, "ωB97M-V against r²SCAN+rVV10": {"on_each_member's_sign": {"agree": 3, "disagree": 0}, "on_each_pair's_order": {"agree": 1, "disagree": 0, "too_close_to_tell": 2}, "mean_difference": -0.0333, "mean_absolute_difference_as_percent_of_the_mean_size": 16.9, "mean_absolute_difference_in_changes_between_members_as_percent_of_their_mean_size": null}, "CCSD(T) on a cluster against r²SCAN+rVV10": {"on_each_member's_sign": {"agree": 3, "disagree": 0}, "on_each_pair's_order": {"agree": 1, "disagree": 0, "too_close_to_tell": 2}, "mean_difference": -0.0333, "mean_absolute_difference_as_percent_of_the_mean_size": 16.9, "mean_absolute_difference_in_changes_between_members_as_percent_of_their_mean_size": null}, "RPBE against r²SCAN+rVV10": {"on_each_member's_sign": {"agree": 0, "disagree": 3}, "on_each_pair's_order": {"agree": 0, "disagree": 0, "too_close_to_tell": 3}, "mean_difference": 0.34, "mean_absolute_difference_as_percent_of_the_mean_size": 172.9, "mean_absolute_difference_in_changes_between_members_as_percent_of_their_mean_size": null}}}, {"quantity": "the reaction energy, in eV", "methods_and_checks": ["Plane-wave PAW DFT on slabs in the DFT code, with no zero-point terms. A learned potential proposed the structures, r²SCAN+rVV10 converged them, and any other method is a single point on those. This sort of step missed our check against measurements. Against the measured activation energy of acetylene's sticking on Si(001), with zero-point terms added and the lowest of our mechanisms, r²SCAN+rVV10 was 0.50 eV too low (311% of its size). On the same structures the error was 0.48 eV (302%) in HSE06-D3(BJ), 0.41 eV (255%) in rev-vdW-DF2, 0.01 eV (6%) in RPBE. An apparent activation energy of sticking is only a rough measure of the saddle's energy from the gas. RPBE has no dispersion term, so can put a state that dispersion binds, as it does a large adsorbed molecule, far too high. The methods' agreement is therefore also counted without it. A value “on a cluster” is a hybrid's on the slab, corrected to the named method on a cluster that is cut from it, and so isn't independent of that hybrid's."], "members": [{"member": "(001)-2×1", "r²SCAN+rVV10": -1.14, "CCSD(T) on a cluster": -1.16, "HSE06-D3(BJ)": -1.19, "rev-vdW-DF2": -1.02, "RPBE": -0.25, "ωB97M-V": -1.19}, {"member": "(110)", "r²SCAN+rVV10": -0.06, "CCSD(T) on a cluster": -0.11, "HSE06-D3(BJ)": -0.13, "rev-vdW-DF2": 0.04, "RPBE": 0.87, "ωB97M-V": -0.11}, {"member": "(111)", "note": "Its own record lists a doubt.", "r²SCAN+rVV10": -0.63, "CCSD(T) on a cluster": -0.67, "HSE06-D3(BJ)": -0.68, "rev-vdW-DF2": -0.53, "RPBE": 0.33, "ωB97M-V": -0.67}], "agreement": {"margin": 0.03, "all methods but CCSD(T) on a cluster and RPBE": {"on_each_member's_sign": {"agree": 2, "disagree": 1}, "on_each_pair's_order": {"agree": 3, "disagree": 0}}, "all methods": {"on_each_member's_sign": {"agree": 1, "disagree": 2}, "on_each_pair's_order": {"agree": 3, "disagree": 0}}, "HSE06-D3(BJ) against r²SCAN+rVV10": {"on_each_member's_sign": {"agree": 3, "disagree": 0}, "on_each_pair's_order": {"agree": 3, "disagree": 0}, "mean_difference": -0.0567, "mean_absolute_difference_as_percent_of_the_mean_size": 9.3, "mean_absolute_difference_in_changes_between_members_as_percent_of_their_mean_size": 1.9}, "rev-vdW-DF2 against r²SCAN+rVV10": {"on_each_member's_sign": {"agree": 2, "disagree": 1}, "on_each_pair's_order": {"agree": 3, "disagree": 0}, "mean_difference": 0.107, "mean_absolute_difference_as_percent_of_the_mean_size": 17.5, "mean_absolute_difference_in_changes_between_members_as_percent_of_their_mean_size": 1.9}, "ωB97M-V against r²SCAN+rVV10": {"on_each_member's_sign": {"agree": 3, "disagree": 0}, "on_each_pair's_order": {"agree": 3, "disagree": 0}, "mean_difference": -0.0467, "mean_absolute_difference_as_percent_of_the_mean_size": 7.7, "mean_absolute_difference_in_changes_between_members_as_percent_of_their_mean_size": 0.9}, "CCSD(T) on a cluster against r²SCAN+rVV10": {"on_each_member's_sign": {"agree": 3, "disagree": 0}, "on_each_pair's_order": {"agree": 3, "disagree": 0}, "mean_difference": -0.0367, "mean_absolute_difference_as_percent_of_the_mean_size": 6.0, "mean_absolute_difference_in_changes_between_members_as_percent_of_their_mean_size": 2.8}, "RPBE against r²SCAN+rVV10": {"on_each_member's_sign": {"agree": 1, "disagree": 2}, "on_each_pair's_order": {"agree": 3, "disagree": 0}, "mean_difference": 0.927, "mean_absolute_difference_as_percent_of_the_mean_size": 151.9, "mean_absolute_difference_in_changes_between_members_as_percent_of_their_mean_size": 6.5}}}]}